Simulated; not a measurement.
{"material": "Rh2As", "structure_type": "space group Fm-3m", "space_group": "Fm-3m (225)", "method": "Plane-wave PAW DFT, on a perfect, fully ordered crystal. r²SCAN, PBEsol and RPBE each relaxed it at 0 K within its space group, and searched its primitive cell for a lower electronic or magnetic state. Each keeps its own lattice. The main method is r²SCAN, whose lattice and moments any further method takes, with no such search. Spin–orbit coupling is left out unless it's named. Each film or square line is a flawless single crystal at 295 K, with the bulk's bands, and with walls that are assumed to scatter every electron diffusely. Grain boundaries, liners, surface states and confinement are left out, so the narrowest widths only show that model's limit. It's solved in the relaxation-time approximation, in which each state takes the transport time of the nearest patch of the Fermi surface in the bulk's full Boltzmann solution for scattering by phonons. A mean is over 192 evenly spread orientations, as for long grains in series.", "lab_check": "This model passed its lab check on elemental metals' films. With diffuse faces the main method differed from 16 measured rises in resistivity of thin single-crystal films, of 6 elemental metals and nearly all from one laboratory, by 39% on average (12 too low), where our limit for passing is 50%, and gave about half of the one magnet's. It differed from 12 less certain values by a factor of 1.5 on average. An earlier study of this model missed a stricter limit on more films. Lines are unchecked. No compound has a firm check.", "conventional_cell_by_method": {"r²SCAN": {"a_A": 5.692}, "PBEsol": {"a_A": 5.6644}, "RPBE": {"a_A": 5.7729}}, "primitive_cell_in_r²SCAN": {"vectors_A": [[0.0, 2.846, 2.846], [2.846, 0.0, 2.846], [2.846, 2.846, 0.0]], "fractional_sites": [["Rh", 0.25, 0.25, 0.25], ["Rh", 0.75, 0.75, 0.75], ["As", 0.0, 0.0, 0.0]]}, "largest_difference_from_a_fuller_solution_on_the_Cartesian_axes_at_5_to_20_nm_percent": {"r²SCAN": 0.5, "PBEsol": 0.4, "RPBE": 0.5, "r²SCAN with spin–orbit coupling": 0.3}, "widths_nm": [2, 3, 4, 5, 7, 10, 15, 20, 30, 50], "mean_resistivity_uohm_cm": {"r²SCAN": {"bulk": 4.44, "film": [23.6, 18.0, 15.1, 13.2, 10.9, 9.13, 7.63, 6.84, 6.02, 5.35], "line": [52.6, 36.8, 28.8, 24.0, 18.5, 14.3, 11.0, 9.28, 7.59, 6.25]}, "PBEsol": {"bulk": 4.33, "film": [23.2, 17.8, 14.8, 13.0, 10.8, 8.98, 7.5, 6.71, 5.9, 5.24], "line": [52.2, 36.5, 28.6, 23.8, 18.3, 14.1, 10.8, 9.14, 7.47, 6.14]}, "RPBE": {"bulk": 5.02, "film": [25.0, 19.2, 16.1, 14.1, 11.8, 9.88, 8.31, 7.48, 6.63, 5.95], "line": [54.7, 38.4, 30.2, 25.2, 19.5, 15.1, 11.7, 9.98, 8.24, 6.87]}, "r²SCAN with spin–orbit coupling": {"bulk": 4.57, "film": [23.9, 18.3, 15.3, 13.4, 11.1, 9.29, 7.77, 6.98, 6.15, 5.48], "line": [53.0, 37.2, 29.1, 24.3, 18.7, 14.5, 11.1, 9.43, 7.73, 6.39]}}, "least_and_most_of_the_orientations_tried_in_r²SCAN_uohm_cm": {"film": {"5 nm": [11.8, 15.3], "10 nm": [8.39, 10.1], "20 nm": [6.47, 7.28]}, "line": {"5 nm": [21.2, 26.0], "10 nm": [12.9, 15.1], "20 nm": [8.69, 9.69]}}, "by_top_face_in_r²SCAN_uohm_cm": {"(001), with the current along [110]": {"film": {"5 nm": 15.3, "10 nm": 10.1, "20 nm": 7.28}, "line": {"5 nm": 25.9, "10 nm": 15.0, "20 nm": 9.54}}, "(001), with the current at right angles to [110]": {"film": {"5 nm": 15.3, "10 nm": 10.1, "20 nm": 7.28}, "line": {"5 nm": 25.9, "10 nm": 15.0, "20 nm": 9.54}}, "(110), with the current along [1-10]": {"film": {"5 nm": 11.8, "10 nm": 8.39, "20 nm": 6.47}, "line": {"5 nm": 25.9, "10 nm": 15.0, "20 nm": 9.55}}, "(110), with the current at right angles to [1-10]": {"film": {"5 nm": 12.2, "10 nm": 8.76, "20 nm": 6.75}, "line": {"5 nm": 25.4, "10 nm": 15.0, "20 nm": 9.6}}, "(111), with the current along [10-1]": {"film": {"5 nm": 13.2, "10 nm": 9.16, "20 nm": 6.85}, "line": {"5 nm": 26.0, "10 nm": 15.1, "20 nm": 9.57}}, "(111), with the current at right angles to [10-1]": {"film": {"5 nm": 13.2, "10 nm": 9.16, "20 nm": 6.85}, "line": {"5 nm": 21.9, "10 nm": 13.5, "20 nm": 9.01}}}, "mean_resistivity_of_a_10_nm_line": {"range_across_methods_as_percent_of_their_mean": 7.1, "over_copper's_in_the_same_functional": {"r²SCAN": 1.76, "PBEsol": 1.76, "RPBE": 1.74, "r²SCAN with spin–orbit coupling": 1.78}}, "mean_resistivity_of_a_5_nm_line": {"range_across_methods_as_percent_of_their_mean": 5.9, "over_copper's_in_the_same_functional": {"r²SCAN": 1.66, "PBEsol": 1.66, "RPBE": 1.64, "r²SCAN with spin–orbit coupling": 1.67}}, "run_times": ["r²SCAN relaxation of the crystal, with a search for lower electronic states, in the DFT code (3 atoms): 30 s on 32 vCPUs (AMD EPYC 9755).", "PBEsol relaxation of the crystal, with a search for lower electronic states, in the DFT code (3 atoms): 15 s on 32 vCPUs (AMD EPYC).", "RPBE relaxation of the crystal, with a search for lower electronic states, in the DFT code (3 atoms): 28 s on 32 vCPUs (Intel Xeon).", "r²SCAN phonons and phonon-limited resistivity, in the DFT code (3 atoms): 368 s on 32 vCPUs (Intel Xeon).", "PBEsol phonons and phonon-limited resistivity, in the DFT code (3 atoms): 195 s on 32 vCPUs (Intel Xeon).", "RPBE phonons and phonon-limited resistivity, in the DFT code (3 atoms): 97 s on 32 vCPUs (AMD EPYC).", "r²SCAN with spin–orbit coupling phonons and phonon-limited resistivity, in the DFT code (3 atoms): 929 s on 32 vCPUs (AMD EPYC)."]}